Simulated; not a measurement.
{"material": "amorphous Al₅₃La₄₇ oxide", "nominal_atomic_percent": {"Al": 21.2, "La": 18.8, "O": 60.0}, "how_its_cells_were_made": "The learned potential PET-MAD-S 1.6 cooled 6 melts of about 100 atoms (starting temperature 3400 to 3900 K) at 75 to 85 K/ps, with its pressure corrected to DFT's, to 45% of their starting temperature, and then to 300 K in a few ps. VASP, in r²SCAN+rVV10 without spin, then relaxed each glass's atoms and volume at 0 K. Springs kept the hot anions from pairing. So fast a quench leaves more disorder than a real glass has, and the composition may really crystallise or unmix.", "cell": "Number 1 of 6. One cell's values scatter about the glass's.", "atoms_in_the_cell": {"Al": 21, "La": 19, "O": 60}, "structure": {"method": "A learned potential's quench, last relaxed in r²SCAN+rVV10 by our DFT code.", "cubic_cell_side_angstrom": 11.137, "positions_angstrom": {"Al": [[6.13, 8.54, 9.95], [1.44, 8.19, 6.86], [9.0, 0.09, 0.89], [2.3, 2.27, 3.91], [4.02, 2.66, 2.15], [0.41, 6.21, 9.23], [8.22, 1.37, 6.9], [8.72, 6.85, 9.49], [9.19, 5.51, 1.24], [0.84, 9.58, 4.07], [2.98, 6.49, 11.11], [1.58, 2.59, 9.07], [6.24, 3.3, 3.73], [5.91, 10.74, 7.75], [10.2, 2.7, 0.01], [7.15, 7.84, 7.4], [10.01, 3.38, 8.29], [6.03, 8.22, 4.55], [3.93, 3.75, 10.31], [10.94, 6.84, 3.9], [3.65, 9.79, 5.89]], "La": [[5.84, 5.75, 1.47], [0.82, 4.82, 6.18], [5.85, 0.77, 0.01], [7.71, 8.67, 1.78], [9.63, 1.79, 3.49], [9.76, 9.85, 9.24], [2.8, 10.02, 9.31], [1.18, 4.52, 1.76], [0.81, 0.56, 6.64], [4.08, 6.15, 7.89], [3.97, 9.13, 1.8], [7.17, 4.03, 9.07], [3.6, 5.96, 4.1], [7.84, 5.17, 5.57], [6.24, 0.21, 3.94], [9.14, 9.6, 5.57], [0.39, 8.36, 0.91], [4.29, 2.51, 6.87], [1.58, 0.73, 1.02]], "O": [[10.53, 5.04, 8.43], [2.85, 8.19, 10.85], [5.7, 7.66, 8.51], [7.82, 6.15, 8.09], [5.38, 7.47, 3.08], [1.4, 5.84, 10.66], [0.4, 2.76, 7.74], [8.0, 0.2, 10.63], [9.94, 5.89, 5.04], [5.76, 2.67, 2.11], [4.32, 11.01, 6.98], [3.17, 6.27, 1.7], [2.26, 1.06, 8.63], [5.55, 10.17, 9.43], [0.8, 2.42, 3.0], [7.96, 3.37, 4.01], [3.23, 8.36, 6.86], [7.91, 6.28, 2.17], [9.58, 0.34, 7.46], [10.4, 7.4, 9.85], [2.14, 2.34, 5.62], [6.82, 9.59, 6.85], [8.16, 0.76, 5.25], [9.22, 2.83, 9.73], [3.07, 5.06, 6.13], [0.82, 7.98, 5.23], [4.28, 5.5, 10.41], [3.59, 11.0, 0.2], [5.87, 10.36, 1.83], [0.79, 9.55, 7.75], [10.87, 10.97, 4.56], [0.75, 2.74, 10.63], [1.21, 5.66, 3.9], [9.59, 9.58, 0.76], [1.66, 9.72, 2.44], [5.42, 2.26, 4.87], [0.79, 10.26, 10.61], [5.73, 4.95, 3.8], [3.16, 3.74, 3.26], [4.76, 9.46, 4.6], [10.55, 8.51, 3.35], [10.26, 1.25, 0.99], [5.62, 4.37, 7.4], [2.14, 10.29, 5.18], [8.21, 0.32, 2.43], [8.94, 8.34, 7.48], [8.72, 3.13, 7.08], [7.88, 8.35, 9.99], [3.31, 1.22, 2.87], [6.43, 7.12, 5.85], [5.71, 7.91, 0.4], [3.24, 3.09, 0.64], [9.87, 3.88, 1.26], [1.4, 6.68, 7.84], [8.36, 5.62, 10.77], [2.93, 3.7, 8.87], [5.46, 2.95, 10.15], [10.63, 6.3, 1.96], [6.65, 1.23, 7.73], [7.44, 9.11, 4.05]]}}, "density": {"method": "The volume that VASP's r²SCAN+rVV10 gave after the learned potential's quench.", "known_error": "It was 4% from the measured density (root mean square) in 45 oxide glasses and dense films.", "g_per_cm3": 5.01}, "thermal_conductivity": {"method": "Calculated by the harmonic theory of Allen and Feldman, in r²SCAN+rVV10 without spin, by our plane-wave PAW DFT code. That relaxed the cell's atoms again at its volume, to 0.003 eV/Å, and found its force constants by perturbation theory, at 500 eV and Γ. They were interpolated to 4×4×4 wavevectors, with the long-ranged forces of the Born charges. A mode's diffusivity sums its couplings to the others by the heat flux, and we gave that sum's delta function a Gaussian's standard deviation of 1.1 meV, which is four spacings of the lower half of the modes. The modes have Bose–Einstein statistics, and the structure is frozen at every temperature. Anharmonicity, the long free paths of sound waves, any electrons' heat and a film's interfaces are left out.", "known_error": "It usually reads low, and it failed its check on films. For about 55 bulk oxide glasses at room temperature, it gave a median 0.8 of the measured value, and 0.65 to 1.1 for eight in ten. About a quarter of those were measured as diffusivities, which we multiplied by our own heat capacities. For 19 oxide and nitride films the median was 0.8 too, but that range was 0.5 to 1.6, and it predicted the changes between one laboratory's films no better than assuming none. In–Zn and In–Ga–Zn oxides read 0.45 to 0.75, and no oxide of Hf or Zr could be checked. Other temperatures are nearly unchecked, and the cold values can be much lower still, as Si₃N₄'s was at 100 K.", "at_300_k_w_per_m_k": 0.799, "along_x_y_and_z_at_300_k_w_per_m_k": [0.865, 0.763, 0.77], "by_temperature_w_per_m_k": {"100 K": 0.397, "150 K": 0.555, "200 K": 0.666, "250 K": 0.744, "300 K": 0.799, "400 K": 0.867, "500 K": 0.906, "600 K": 0.929}}, "dielectric_response": {"method": "Perturbation theory in r²SCAN+rVV10 by our DFT code, on a shifted 2×2×2 mesh, with the ions' part from the harmonic modes at Γ. One soft mode can dominate that part in a cell.", "known_error": "These weren't themselves checked against measurements. In 356 oxide cells both constants were a median 2% above those of a method in VASP, whose static constant erred by about 25% against measured oxides. That one was 1.6 to 1.8 times too high for five of nine films with much La or Zr, and only 0.4 to 0.6 of the four highest measured constants, those of Nb₂O₅, SrTa₂O₆, LaLuO₃ and a bismuth borate.", "electronic_dielectric_constant": 3.58, "static_dielectric_constant": 16.1, "mean_born_charges_e": {"Al": 2.66, "La": 4.0, "O": -2.2}}, "run_times": ["r²SCAN+rVV10 relaxation, perturbation theory with a field and Allen–Feldman sums in our DFT code (100 atoms): 574 s on 16 vCPUs (AMD EPYC)."]}